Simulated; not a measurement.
{"formula": "ZrMoGe", "space_group": "Pnma", "property": "phonon spectrum", "method": {"name": "harmonic phonons by finite displacements in r²SCAN", "program": "The DFT code for the forces and phonopy 4.13 for the interpolation, with our own scripts for the force constants and sums", "known_error": "In our tests on crystals that r²SCAN makes metals without moments, the entropy at 298 K was typically 2% from the measured one and at worst 13% too low (13 crystals), the highest optical frequency at Γ, without any longitudinal shift, typically 4% and at worst 14% (14), and the zone's boundary wasn't tested."}, "notes": ["The force constants are from frozen waves at 9 distinct wavevectors, on a superlattice that is at least 14 Å across.", "The electrons are smeared by 0.15 eV, which weakens any anomaly that comes from the Fermi surface.", "The sums over the modes are given whether or not the crystal survives to each temperature, and leave out anharmonicity, thermal expansion and the electrons' part.", "The k-points can move a metal's low modes far: in our tests a denser mesh raised one by half in one metal, and made a large imaginary one real in another.", "An instability that the Fermi surface causes between the calculated wavevectors could be missed, as could a weak one to a uniform strain.", "The Debye temperature is that of a Debye spectrum with the same mean frequency, and can lie far from the usual one, which rests on the sound waves.", "The dispersion's lines are in the reciprocal axes of the conventional cell, and run from Γ up to the wave that doubles the primitive cell. A point with * is interpolated, which is least sure for the lowest branches, and can make a real mode imaginary.", "Wavevectors q are in the reciprocal axes of the conventional cell."], "values": {"has_imaginary_modes": false, "highest_frequency_cm-1": 297, "optical_frequencies_at_gamma_cm-1": [106, 118, 119, 124, 131, 141, 152, 155, 155, 171, 177, 180, 183, 184, 184, 185, 186, 195, 199, 200, 214, 228, 230, 244, 244, 245, 246, 250, 255, 259, 266, 289, 297], "frequencies_at_zone_boundary_cm-1": {"q = (0, 0, 1/2)": [66, 66, 70, 70, 118, 118, 128, 128, 147, 147, 149, 149, 168, 168, 178, 178, 184, 184, 186, 186, 193, 193, 203, 203, 233, 233, 234, 234, 250, 250, 253, 253, 277, 277, 285, 285], "q = (1/2, 0, 0)": [76, 76, 93, 93, 120, 120, 128, 128, 137, 137, 145, 145, 166, 166, 168, 168, 184, 184, 190, 190, 207, 207, 214, 214, 234, 234, 244, 244, 245, 245, 248, 248, 265, 265, 291, 291], "q = (1/2, 0, 1/2)": [98, 98, 103, 103, 110, 110, 118, 118, 145, 145, 155, 155, 156, 156, 172, 172, 183, 183, 186, 186, 193, 193, 203, 203, 238, 238, 244, 244, 247, 247, 249, 249, 277, 277, 282, 282], "q = (1/2, 1/2, 1/2)": [118, 118, 118, 118, 145, 145, 145, 145, 158, 158, 158, 158, 167, 167, 167, 167, 186, 186, 186, 186, 208, 208, 208, 208, 240, 240, 240, 240, 263, 263, 263, 263, 276, 276, 276, 276], "q = (0, 1/2, 1/2)": [121, 121, 122, 122, 131, 131, 138, 138, 150, 150, 159, 159, 169, 169, 184, 184, 193, 193, 196, 196, 200, 200, 211, 211, 227, 227, 246, 246, 255, 255, 266, 266, 274, 274, 278, 278], "q = (0, 1/2, 0)": [124, 124, 125, 125, 129, 129, 137, 137, 149, 149, 167, 167, 168, 168, 183, 183, 191, 191, 196, 196, 205, 205, 215, 215, 224, 224, 249, 249, 259, 259, 262, 262, 272, 272, 278, 278], "q = (1/2, 1/2, 0)": [125, 125, 125, 125, 138, 138, 138, 138, 156, 156, 156, 156, 167, 167, 167, 167, 194, 194, 194, 194, 210, 210, 210, 210, 240, 240, 240, 240, 264, 264, 264, 264, 275, 275, 275, 275]}, "dispersion_cm-1": {"(ζ, 0, 0)": {"ζ = 0": [0, 0, 0, 106, 118, 119, 124, 131, 141, 152, 155, 155, 171, 177, 180, 183, 184, 184, 185, 185, 195, 199, 200, 214, 228, 230, 243, 244, 245, 246, 250, 255, 259, 266, 289, 297], "ζ = 1/4*": [40, 48, 68, 101, 117, 122, 125, 128, 139, 142, 152, 159, 167, 173, 174, 179, 181, 184, 185, 191, 198, 202, 206, 215, 231, 234, 240, 244, 245, 246, 249, 254, 262, 265, 289, 295], "ζ = 1/2": [76, 76, 93, 93, 120, 120, 128, 128, 137, 137, 145, 145, 166, 166, 168, 168, 184, 184, 190, 190, 207, 207, 214, 214, 234, 234, 244, 244, 245, 245, 248, 248, 265, 265, 291, 291]}, "(0, ζ, 0)": {"ζ = 0": [0, 0, 0, 106, 118, 119, 124, 131, 141, 152, 155, 155, 171, 177, 180, 183, 184, 184, 185, 185, 195, 199, 200, 214, 228, 230, 243, 244, 245, 246, 250, 255, 259, 266, 289, 297], "ζ = 1/4*": [83, 95, 113, 120, 123, 126, 131, 136, 138, 141, 154, 166, 167, 167, 170, 175, 177, 183, 188, 199, 199, 208, 208, 211, 237, 241, 241, 243, 249, 250, 261, 261, 267, 267, 281, 286], "ζ = 1/2": [124, 124, 125, 125, 129, 129, 137, 137, 149, 149, 167, 167, 168, 168, 183, 183, 191, 191, 196, 196, 205, 205, 215, 215, 224, 224, 249, 249, 259, 259, 262, 262, 272, 272, 278, 278]}, "(0, 0, ζ)": {"ζ = 0": [0, 0, 0, 106, 118, 119, 124, 131, 141, 152, 155, 155, 171, 177, 180, 183, 184, 184, 185, 185, 195, 199, 200, 214, 228, 230, 243, 244, 245, 246, 250, 255, 259, 266, 289, 297], "ζ = 1/4*": [34, 36, 63, 94, 101, 117, 137, 137, 141, 150, 152, 154, 168, 175, 177, 179, 182, 185, 186, 189, 192, 195, 199, 209, 229, 231, 237, 240, 249, 249, 250, 254, 266, 272, 285, 294], "ζ = 1/2": [66, 66, 70, 70, 118, 118, 128, 128, 147, 147, 149, 149, 168, 168, 178, 178, 184, 184, 186, 186, 193, 193, 203, 203, 233, 233, 234, 234, 250, 250, 253, 253, 277, 277, 285, 285]}}, "density_of_states": {"bin_width_cm-1": 20, "percent_of_modes": [0, 0, 1, 1, 3, 7, 10, 10, 12, 15, 8, 7, 12, 11, 3]}, "mean_frequency_cm-1": 191, "mean_frequency_by_element_cm-1": {"Zr": 175, "Mo": 189, "Ge": 208}, "debye_temperature_of_the_mean_frequency_K": 366, "widest_gap_cm-1": 0, "zero_point_energy_meV_per_atom": 35.5, "vibrational_free_energy_meV_per_atom": {"50 K": 35, "100 K": 33, "200 K": 18, "298 K": -7, "600 K": -128, "1000 K": -347}, "vibrational_entropy_J_per_K_mol_atoms": {"50 K": 1.6, "100 K": 7.9, "200 K": 20.4, "298 K": 29.2, "600 K": 46.0, "1000 K": 58.6}, "isochoric_heat_capacity_J_per_K_mol_atoms": {"50 K": 4.6, "100 K": 14.0, "200 K": 21.2, "298 K": 23.1, "600 K": 24.5, "1000 K": 24.8}, "isochoric_specific_heat_at_298_K_J_per_g_K": 0.267, "mean_on_site_force_constant_N_per_m": {"Zr": 176, "Mo": 219, "Ge": 202}, "rms_displacement_along_one_axis_at_298_K_Å": {"Zr": 0.061, "Mo": 0.057, "Ge": 0.062}, "rms_displacement_along_one_axis_at_0_K_Å": {"Zr": 0.034, "Mo": 0.032, "Ge": 0.036}, "rms_displacement_by_axis_at_298_K_Å": {"Zr": {"a": 0.062, "b": 0.06, "c": 0.062}, "Mo": {"a": 0.057, "b": 0.062, "c": 0.053}, "Ge": {"a": 0.063, "b": 0.062, "c": 0.062}}}, "structure": {"cell": {"a": 7.028, "b": 3.574, "c": 8.343}, "sites": [["Zr", "4c", 0.0485, 0.25, 0.1676], ["Mo", "4c", 0.1277, 0.25, 0.5598], ["Ge", "4c", 0.2509, 0.25, 0.8615]], "relaxed_in": "r²SCAN", "starting_structure": "a calculated one from the Materials Project"}, "ground_state": {"method": "r²SCAN", "program": "dft", "energy_above_hull_meV_per_atom": 0, "magnetic_order": "none"}, "notes_on_the_results": {"notes": ["The zone's boundary is listed only where a wave doubles the cell. The softest mode there has 37% of its kinetic energy on Zr, 33% on Mo and 31% on Ge, and moves the atoms mostly along a.", "The spectrum has no gap wider than 6 cm⁻¹."]}, "run_times": {"this_property": ["r²SCAN single point, 69 runs: from 17 s (12 atoms, 512 k-points) to 4.9 min (48 atoms, 128 k-points) on 16 vCPUs, summing to 2.0 h.", "phonopy, phonon spectrum and thermal properties from given force constants (12 atoms): 1 s on 4 vCPUs (AMD EPYC).", "phonopy, phonon density of states from given force constants (12 atoms): 1 s on 4 vCPUs (AMD EPYC).", "phonopy, phonon dispersion from given force constants (12 atoms): 1 s on 4 vCPUs (AMD EPYC).", "Together these used 32 vCPU-hours."]}}